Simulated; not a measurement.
{"formula": "CrSe2", "space_group": "R3m", "property": "orbital make-up of the electronic states", "method": {"name": "r²SCAN+rVV10, with Löwdin's projections of the states", "program": "our DFT code", "known_error": "In our tests on 61 crystals, our DFT code and VASP agreed within 0.05 eV on a centre and 1 point on a share nine times in ten, but another choice of orbitals often changes a share by 10 to 60% of itself, and typically moves a centre by 0.1 eV, or by 0.3 for an early metal's d and 0.7 for a metal's p."}, "notes": ["Our DFT code projects the states on free atoms' orbitals, made orthogonal by Löwdin's method, and our own script averages over energy, so counts and shares are approximate.", "A shell's centre is the mean energy of the middle 80% of its filled states, over all its element's atoms, and its marks are the means around their 10% and 90% points. Its count includes its share of the bonds, so a formally empty shell has one too.", "Energies are from the valence-band top, and states are counted down to −17 eV. A shell may have gaps between its marks, so its centre is a mean and needn't be a level. Weight in a distant band can pull a mark far out, and the centre too.", "The shares of the highest filled and the lowest empty state are means over any states that are degenerate with them. Those within 0.3 eV can differ, since a flatter band nearby can outweigh that state.", "The rest of the states lies in shells that aren't named, such as most elements' outer s, or in no orbital, as between the atoms. Most metals' empty p shells aren't projected on, so their neighbours' counts and shares take in part of that weight.", "These states are calculated without spin–orbit coupling, which would split Se 4p.", "The remaining notes are on the crystal's structure and ground state.", "Without a U, the gap in r²SCAN+rVV10 of a compound with moments on an open d shell can be several times too narrow.", "r²SCAN+rVV10 can choose the wrong magnetic order, or give one to a crystal that really has none."], "caution": "The crystal's structure or ground state is in some doubt; see the notes after the results.", "values": {"filled_shells": {"Cr 3d": {"electrons_per_atom": 5.0, "centre_eV": -2.03, "lower_mark_eV": -5.4, "upper_mark_eV": -0.5}, "Se 4p": {"electrons_per_atom": 4.3, "centre_eV": -2.84, "lower_mark_eV": -5.1, "upper_mark_eV": -0.8}}, "shares_within_0.3_eV_of_the_valence_band_top_percent": {"Cr 3d": 51, "Se 4p": 45, "the rest": 3}, "shares_within_0.3_eV_of_the_conduction_band_bottom_percent": {"Cr 3d": 52, "Se 4p": 44, "the rest": 4}, "shares_of_the_highest_filled_state_percent": {"Se 4p": 96, "Cr 3d": 2, "the rest": 2}, "shares_of_the_lowest_empty_state_percent": {"Cr 3d": 54, "Se 4p": 42, "the rest": 4}}, "structure": {"cell": {"a": 3.302, "c": 19.253}, "sites": [["Cr", "3a", 0, 0, 0], ["Se", "3a", 0, 0, 0.252], ["Se", "3a", 0, 0, 0.4148]], "relaxed_in": "r²SCAN+rVV10", "starting_structure": "a guess, made by putting other elements into another crystal's structure, and relaxing or resizing it with learned potentials"}, "ground_state": {"method": "r²SCAN+rVV10", "program": "our DFT code", "energy_above_hull_meV_per_atom": 151, "magnetic_order": "antiferromagnetic", "kind_of_order_is_decided_in_this_method": false}, "notes_on_the_results": {"notes": ["The remaining notes are on the crystal's structure and ground state.", "Another structure of this formula, one from the Materials Project in space group P-3m1, lies 107 meV per atom below the crystal.", "The magnetic order is undecided, since the states that were compared may fill their orbitals differently.", "In its magnetic order, a distortion strains the crystal by up to 0.8% and shifts atoms by up to 0.01 Å, which is averaged out in the structure that is given."]}, "run_times": {"this_property": ["Our DFT code, r²SCAN+rVV10 single point with density of states (12 atoms, 5×5×5 k-mesh, 810-point k-mesh for the density of states, spin-polarised): 2.2 min on 16 vCPUs (AMD EPYC)."]}}